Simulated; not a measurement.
{"formula": "SbSiTe3", "space_group": "R-3", "property": "point defect", "of": {"defect": "N on Te's site"}, "method": {"name": "r²SCAN+rVV10 supercell at one k-point, searched from several starting structures in PBEsol, corrected for its size, and set against HSE06's band edges", "program": "VASP 6.6.1, with our DFT code for the band edges and the permittivity, and pydefect 0.10.1 for the correction", "known_error": "Twenty-four acceptors' levels were 0.26 eV from measured ones on average, and mostly too deep; formation energies were 0.5 eV off for Schottky and Frenkel pairs, nearly all in halides, and a like calculation of neutral oxygen vacancies was 0.8 eV off."}, "notes": ["Charges from +1 to −1 were calculated, in a supercell of 50 atoms whose images lie 11.0 Å apart. There, at one mean-value k-point, away from Γ, VASP relaxed eight defect structures with PBEsol, and then, with r²SCAN+rVV10, the best at each charge that the defect held. A relaxation stops, often at its first step in the second functional, once it is predicted to gain under 4 meV more in the first or 8 meV in the second, and that gain is counted. One that runs out of steps may have up to 50 meV left. The size correction (after Kumagai and Oba) uses a static permittivity of 11 to 45 by axis.", "N₂ is taken as no richer than at 1000 K and 1 bar, and all else is at 0 K.", "Only the nearest neighbours are listed, so longer bonds may be left out.", "The remaining notes are on the crystal's structure and ground state.", "Without spin–orbit coupling, a narrow gap in r²SCAN+rVV10 of a compound of Sb, Te, Hg or Tl can be too wide as well as too narrow.", "With spin–orbit coupling a gap in r²SCAN+rVV10 is usually too narrow, so it needn't be nearer the real one than the gap without."], "caution": "Some of these results are doubtful; see the notes after them.", "values": {"host_band_gap_eV": 0.92, "stable_charges": [0, -1], "transition_levels": [{"charges": "0/-1", "above_valence_band_eV": 0.01, "below_conduction_band_eV": 0.91, "kind": "shallow acceptor"}], "formation_energy_with_fermi_level_at_valence_band_top_eV": {"0": 3.2, "-1": 3.22}, "formation_energy_with_fermi_level_in_mid_gap_eV": 2.76, "growth_for_these_energies": {"favours_the_defect": "most", "chemical_potentials_from_elements_at_0_K_eV": {"N": -2.07, "Te": 0.0}, "in_equilibrium_with": ["elemental Te", "solid Sb₂Te₃ from the Materials Project", "solid Si₃N₄ from the Materials Project"]}}, "structure": {"cell": {"a": 7.204, "c": 21.642}, "sites": [["Sb", "6c", 0, 0, 0.1666], ["Si", "6c", 0, 0, 0.4468], ["Te", "18f", -0.0001, 0.3321, 0.5904]], "relaxed_in": "r²SCAN+rVV10", "starting_structure": "a calculated one from the Open Quantum Materials Database"}, "ground_state": {"method": "r²SCAN+rVV10", "program": "our DFT code", "energy_above_hull_meV_per_atom": 0, "magnetic_order": "none"}, "notes_on_the_results": {"notes": ["Aligned by the mean electrostatic potential, HSE06's valence-band top lies 0.14 eV below r²SCAN+rVV10's, and its conduction-band bottom 0.08 eV above r²SCAN+rVV10's, whose gap is 0.71 eV with the supercell's settings. These values leave out spin–orbit coupling, which narrows the ground state's gap by 0.22 eV. Unless it is said below, a deep level stays put while those edges move, so its depth changes by that edge's shift.", "The level (0/−1) is shallow: no deeper state of its hole was found by a search that began in PBEsol, and a hydrogen-like model with a calculated band mass of 0.74 free-electron masses binds it by roughly 0.013 eV.", "At a charge of −1, it has 1 Si at 1.73 Å, where Te had 1 Si at 2.52 Å, and lies 1.1 Å off the site.", "With the Fermi level at the valence-band top, the formation energy is 5.79 eV at a charge of +1. By these runs that charge is never stable, and in a larger cell the defect may not keep it."]}, "run_times": {"this_property": ["Our DFT code, r²SCAN single point, 2 runs (10 atoms): 11 s (32 k-points) and 14 s (5×5×5 k-mesh) on 4 vCPUs (Intel Xeon).", "Our DFT code, r²SCAN single point with band energies, 5 runs (10 atoms): from 12 s (4×4×4 k-mesh, bands at 4 k-points) to 41 s (81 k-points, bands at 90 k-points) on 4 vCPUs (Intel Xeon), summing to 1.7 min.", "Our DFT code, HSE06 single point with band energies (10 atoms, 4×4×4 k-mesh, bands at 2 k-points): 79 s on 16 vCPUs (AMD EPYC).", "Our DFT code, r²SCAN DFPT Γ-point phonons, permittivity and Born charges with their ground state (10 atoms, 5×5×5 k-mesh, further k-points of its own for the field's response): 8.8 min on 4 vCPUs (Intel Xeon 6975P-C).", "pydefect, finite-size charge corrections, 7 runs: 2 to 4 s each on 4 vCPUs (AMD EPYC), summing to 16 s.", "Its runs, timed or not, include those on the perfect crystal, and any on an element, but not those behind its hull of competing phases."]}}